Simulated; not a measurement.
{"formula": "YCu4In", "space_group": "F-43m", "property": "surface energy and work function", "of": {"face": "(1 1 0)", "terminations": ["YCu2In, with 2 Cu at 1.27 Å beneath it as cut", "2 Cu, with YCu2In at 1.27 Å beneath it as cut"]}, "method": {"name": "r²SCAN on a slab", "program": "dft", "known_error": "In our r²SCAN tests, work functions were 0.2 eV too low on average and up to 0.7 (37 faces of 16 crystals), and five elements' mean surface energies within 21% of measurement; compounds' are untested."}, "notes": ["The surface stress is rough: in our test on one face of a metal, it went from 0.8 to 1.9 N/m with the mesh and the thickness.", "The cut breaks 19.2 Cu–In (2.98 Å), 19.2 Y–Cu (2.98 Å), 16.5 Cu–Cu (2.53 to 2.55 Å) and 5.5 Y–In (3.11 Å) bonds per nm², for the two new faces together.", "The slab's two sides differ, so its energy and stress are their means, and any pair of numbers is in the order of the terminations.", "The slab is bare and stoichiometric. A learned potential (PET-OMat) chose its cut and starting positions, from which r²SCAN relaxed it, with its middle held. A reconstruction may have been missed, and no other thickness was tried."], "caution": "The crystal's structure or ground state is in some doubt; see the notes after the results.", "values": {"mean_surface_energy_J_per_m2": 1.6, "work_function_eV": [3.77, 4.32], "mean_tensile_surface_stress_averaged_over_directions_N_per_m": 1.2, "outer_atoms_move_out_from_slab_middle_A": [{"Cu": -0.19, "In": 0.11, "Y": 0.04}, {"Cu": -0.22}]}, "structure": {"cell": {"a": 7.178}, "sites": [["Y", "4a", 0, 0, 0], ["Cu", "16e", 0.6246, 0.6246, 0.6246], ["In", "4c", 0.25, 0.25, 0.25]], "relaxed_in": "r²SCAN", "starting_structure": "a calculated one from the Materials Project", "slab": {"atoms": 30, "thickness_A": 12.7, "surface_cell": {"a": 5.08, "b": 7.18, "gamma": 90.0}}}, "ground_state": {"method": "r²SCAN", "program": "dft", "energy_above_hull_meV_per_atom": 0, "magnetic_order": "none"}, "notes_on_the_results": {"notes": ["Another cut of this face gives 1.56 J/m².", "The remaining notes are on the crystal's structure and ground state.", "The ground state's bands, in r²SCAN, touch or overlap only slightly, and that functional can close a real gap."]}, "run_times": {"this_property": ["The learned potential PET-OMat, first guess at the structure, which DFT may not use (6 atoms): 9 s on 4 vCPUs (Intel Xeon).", "The learned potential PET-OMat, screening and relaxations of candidate slabs, 4 runs (at most 112 atoms): from 37 s (1 face) to 1.9 min (7 faces) on 16 vCPUs, summing to 3.9 min.", "r²SCAN relaxation in a fixed cell, 6 runs (cell with vacuum): from 26 s (24 atoms, 64 k-points, 5 steps) to 89 s (30 atoms, 48 k-points, 5 steps) on 16 vCPUs (AMD EPYC), summing to 5.0 min.", "r²SCAN single point, 7 runs: from 29 s (24 atoms, 121 k-points, cell with vacuum) to 71 s (30 atoms, 88 k-points, cell with vacuum) on 16 vCPUs, summing to 5.6 min.", "r²SCAN single point, 3 runs (6 atoms): from 65 s (1,936 k-points) to 2.3 min (2,288 k-points) on 4 vCPUs (AMD EPYC), summing to 4.6 min.", "Together these used 4.2 vCPU-hours.", "These runs were for 6 cuts of its faces together."]}}